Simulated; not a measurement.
{"subject": "Diffusion of one Ru adatom on one layer of pseudomorphic Ru on Pt(111)", "series": ["Adatoms on one layer of pseudomorphic Ru on Pt(111), in which the adatom changes", "Ru adatoms on Pt(111), with a pseudomorphic cap beneath them, in which the cap changes"], "substrate": "The cell has Pt₄₈Ru₁₆ and one adatom, in 11.08 × 11.08 Å at 60°, and is 22.3 Å high. It was cut from the fcc crystal (a = 3.918 Å in PBEsol), with close-packed rows along x, and its lowest 32 atoms are held. The added element's arrangement is a chosen model, begun on the sites that continue the metal's own stacking, and wasn't compared with others, such as mixed, clustered or misfitted ones. The clean slab was relaxed in each semilocal method, also from one random shake, which found nothing lower by over 0.02 eV. No other reconstruction was tried, whatever the real face does.", "method": {"PBEsol": "Plane-wave PAW in the DFT code, with a cutoff of 420 eV (the middle of a smooth one), 3 × 3 k-points centred on Γ, Gaussian smearing of 0.15 eV extrapolated to zero, and a dipole correction. Spin is collinear, with a free moment. Each site and saddle is converged to 0.03 eV/Å on DFT's own forces, and each saddle's DFT curvature along its path is negative or nearly zero, unless a doubt says otherwise. Forces had an SCF tolerance of 1e-6 eV an atom, which is looser than the default. Each energy had the default, and the program's search for lower electronic states. In a magnetic slab that search keeps the order of the slab's moments.", "r²SCAN+rVV10": "Converged in the same way at its own lattice constant (+0.2%), with a cutoff of 570 eV. PBEsol's points didn't give its barriers, so it had a search of its own, from those paths.", "RPBE": "Converged in the same way at its own lattice constant (+1.9%), with a cutoff of 420 eV. Its points began at PBEsol's, and it had no search of its own for other sites or paths.", "search": "The learned potential PET-MAD-S v1.6.0 and then PET-OMAD-S v1.0.0, corrected to this case's 59 PBEsol points, proposed the structures. From 12 unlike places it found 4 sites and traced 4 paths between sites, and 9 exchanges with one surface atom, of which DFT followed the lowest if it came within about 0.6 eV of the hops. Every energy here is DFT's, but which sites a saddle joins, and the stability of each point in other directions, rest on that corrected potential.", "left_out": "The energies have no zero-point or thermal part, and no spin–orbit coupling. The cell is neutral, and the surface has no defects but those named."}, "known_errors": ["No measurement on a strained, capped, alloyed or partly covered metal was compared. Against 87 measured barriers on flat faces, mostly of metals, r²SCAN+rVV10's median error is 26% (0.08 eV), more often too high than too low, which misses our mark of 20%. Between cases that share an adatom or a substrate and differ by over 0.1 eV, it has the right order in 169 of 186 pairs, with a mean error of 47% of the mean difference. The measurements have errors too, and those of different laboratories sometimes differ severalfold. On the 67 that all three have, the median errors are 25% in r²SCAN+rVV10, 26% in PBEsol and 19% in RPBE.", "Against 26 measured adsorption energies of metal atoms, nearly all on metals, r²SCAN+rVV10's median error is 26% (0.53 eV; always guessing the measured median gives 15%), and it binds too strongly in 21. That misses our mark of 10%.", "A harder search from other starts, begun on another potential, was made for 24 random cases of this sort. It changed none of 31 barriers by over 0.03 eV, and 2 more had a value in only one of the searches. Rearranged structures are only met by chance, and it met one over 0.1 eV below the usual search's lowest in 1 of those cases. In one its lowest site was 1.6 eV (20%) higher.", "In 15 random cases on flat metals, two more layers with a finer k-mesh and more vacuum changed barriers by a mean of 0.01 eV (2% of their mean size) and at most 0.03 eV, and adsorption energies by a mean of 0.04 eV (1% or less of their mean size) and at most 0.14 eV. In 1 case the larger cell gave no barrier. In one more the two cells' lowest sites were unlike structures, 2.8 eV apart.", "In 11 random cases on flat metals, a wider cell changed barriers by a mean of 0.01 eV (3% of their mean size) and at most 0.07 eV, and adsorption energies by a mean of 0.04 eV (1% of their mean size) and at most 0.11 eV. In one more the two cells' lowest sites were unlike structures, 1.1 eV apart."], "meanings": "An adsorption energy is from the clean slab and the free atom, and is negative where the atom binds. A barrier for hopping is the highest saddle on the lowest route that was found from the adatom's lowest site to a copy of it, less that site's energy. A structure counts as rearranged, and not as a site, if an atom of the slab has left its place, or if the adatom lies over 2 Å below where it would touch the slab from above (by covalent radii). In an exchange the adatom takes a surface atom's place, and that atom becomes the adatom. Its barrier also counts from the lowest site.", "doubts": ["Some of these results are doubtful; see the notes after them."], "energies_eV": {"barrier for hopping, in the easiest direction": {"PBEsol": 0.64, "r²SCAN+rVV10": 0.515, "RPBE": 0.53}, "barrier for exchange with a surface atom": {"PBEsol": 1.339, "r²SCAN+rVV10": 1.118, "RPBE": 1.056}, "adsorption energy": {"PBEsol": -7.274, "r²SCAN+rVV10": -6.284, "RPBE": -5.794}}, "agreement_between_methods": ["The barrier for hopping spans 0.125 eV among these 3 methods, or 22% of their mean size.", "The adsorption energy spans 1.480 eV among these 3 methods, or 23% of their mean size.", "Of the easiest hop and exchange, the easiest hop is lower in PBEsol, r²SCAN+rVV10 and RPBE.", "They agree on the sign of each energy that more than one of them gives."], "rates_per_second": {"about": "At 25, 100, 250 and 400 °C, for crossing one copy of that saddle from the site that its barrier counts from, by transition-state theory with no tunnelling or recrossing. Every method takes PBEsol's prefactors, which treat the adatom alone, on a held slab, as a quantum harmonic oscillator. The prefactors haven't been checked against measurements, and an error of 0.1 eV in a barrier changes a rate 49-fold at 25 °C and 5.6-fold at 400 °C.", "hopping, in the easiest direction": {"prefactor": "3.4e12, 3.3e12, 3.3e12, 3.3e12 (from vibrations of 4.0, 4.0 and 6.1 THz at the site, and 4.9 and 6.2 THz across the saddle)", "PBEsol": "5.1e1, 7.6e3, 2.3e6, 5.4e7", "r²SCAN+rVV10": "6.6e3, 3.7e5, 3.7e7, 4.6e8", "RPBE": "3.7e3, 2.3e5, 2.6e7, 3.6e8", "fastest_over_slowest": "1.3e2, 49, 16, 8.6"}, "exchange with a surface atom": {"prefactor": "3.4e12, 3.3e12, 3.3e12, 3.3e12 (assumed to be that for hopping in the easiest direction, so these rates may be tenfold off or more)", "PBEsol": "7.8e-11, 2.8e-6, 4.2e-1, 3.1e2", "r²SCAN+rVV10": "4.2e-7, 2.7e-3, 5.7e1, 1.4e4", "RPBE": "4.7e-6, 1.8e-2, 2.2e2, 4.1e4", "fastest_over_slowest": "6.1e4, 6.6e3, 5.3e2, 1.3e2"}}, "routes_in_PBEsol": {"barrier for hopping, in the easiest direction": "Routes of this height span the whole plane. On the corrected potential one of them has 4 moves, of 1.6, 1.6, 1.6 and 1.6 Å, and advances by (-5.5, 0.0) Å.", "barrier for exchange with a surface atom": "On the corrected potential the Ru atom that is pushed out ends 3.2 Å from where the adatom was."}, "sites_and_saddles_in_PBEsol": {"lowest site": {"place": "an hcp hollow (above an atom of the second layer)", "nearest_neighbours_A": "3 Ru at 2.34", "height_over_the_clean_slab's_outermost_atom_A": 1.46, "most_displaced_atom_of_the_slab": "Ru, by 0.22 Å", "adatom's_Bader_charge_e": 0.02, "adatom's_Hirshfeld_moment_muB": 0.0, "change_in_the_work_function_eV": -0.33, "atoms_around_the_adatom_A": "Ru 0.00 0.00 0.00; Ru -1.63 0.94 -1.39; Ru 0.00 -1.88 -1.39; Ru 1.63 0.94 -1.39; Pt 0.00 0.00 -3.38; Ru 2.79 -1.61 -1.45; Ru -2.79 -1.61 -1.45; Ru 0.00 3.23 -1.45"}, "saddle of the hop": {"energy_over_the_lowest_site_eV": 0.64, "place": "a bridge", "nearest_neighbours_A": "2 Ru at 2.25", "height_over_the_clean_slab's_outermost_atom_A": 1.52, "most_displaced_atom_of_the_slab": "Ru, by 0.33 Å", "adatom's_Bader_charge_e": -0.02, "adatom's_Hirshfeld_moment_muB": 0.15, "cell's_moment_muB": 0.18, "change_in_the_work_function_eV": -0.36, "adatom's_rough_share_of_the_motion_along_the_path": 0.85, "atoms_around_the_adatom_A": "Ru 0.00 0.00 0.00; Ru -0.83 1.48 -1.48; Ru 0.87 -1.45 -1.48; Ru -2.16 -1.25 -1.41; Ru 2.29 1.32 -1.44; Pt 0.73 0.42 -3.44; Ru -0.63 -3.60 -1.51; Ru -3.44 1.26 -1.51; Ru 3.51 -1.16 -1.52; Ru 0.74 3.62 -1.52; Pt -2.01 0.42 -3.58; Pt -0.64 -1.95 -3.58"}, "saddle of the exchange": {"energy_over_the_lowest_site_eV": 1.339, "nearest_neighbours_A": "3 Ru at 2.30", "height_over_the_clean_slab's_outermost_atom_A": 0.9, "most_displaced_atom_of_the_slab": "Ru, by 1.46 Å, with its neighbours 1 Ru at 2.30, 2 Ru at 2.31, 1 Pt at 2.65 Å", "adatom's_Bader_charge_e": 0.05, "adatom's_Hirshfeld_moment_muB": 0.59, "cell's_moment_muB": 0.69, "change_in_the_work_function_eV": -0.05, "adatom's_rough_share_of_the_motion_along_the_path": 0.76, "atoms_around_the_adatom_A": "Ru 0.00 0.00 0.00; Ru -1.99 -1.15 -0.19; Ru 0.37 2.11 -0.84; Ru 2.01 -0.74 -0.84; Pt -0.95 1.02 -2.89; Ru -2.41 1.94 -0.87; Pt 0.41 -1.34 -2.89; Ru 0.48 -3.06 -0.87; Pt 1.78 1.03 -2.89; Ru 3.24 1.87 -0.89; Pt -2.29 -1.32 -2.81; Ru -2.30 -3.34 -0.84; Ru -4.05 -0.32 -0.84"}, "other site 1": {"energy_over_the_lowest_site_eV": 0.0, "place": "an hcp hollow (above an atom of the second layer)", "nearest_neighbours_A": "3 Ru at 2.34", "height_over_the_clean_slab's_outermost_atom_A": 1.46, "most_displaced_atom_of_the_slab": "Ru, by 0.33 Å", "adatom's_Bader_charge_e": 0.02, "adatom's_Hirshfeld_moment_muB": 0.0, "change_in_the_work_function_eV": -0.33, "atoms_around_the_adatom_A": "Ru 0.00 0.00 0.00; Ru 0.00 -1.88 -1.39; Ru -1.63 0.94 -1.39; Ru 1.63 0.94 -1.39; Pt 0.00 0.00 -3.38; Ru 0.00 3.22 -1.45; Ru 2.79 -1.61 -1.45; Ru -2.80 -1.61 -1.45"}, "other site 2": {"energy_over_the_lowest_site_eV": 0.028, "place": "an fcc hollow (above no atom of the second layer)", "nearest_neighbours_A": "3 Ru at 2.31", "height_over_the_clean_slab's_outermost_atom_A": 1.44, "most_displaced_atom_of_the_slab": "Ru, by 0.38 Å", "adatom's_Bader_charge_e": 0.01, "adatom's_Hirshfeld_moment_muB": 0.0, "change_in_the_work_function_eV": -0.31, "atoms_around_the_adatom_A": "Ru 0.00 0.00 0.00; Ru 0.00 1.90 -1.33; Ru 1.64 -0.95 -1.32; Ru -1.64 -0.95 -1.32; Ru 2.87 1.65 -1.42; Ru 0.00 -3.31 -1.42; Ru -2.87 1.66 -1.42; Pt 1.36 0.78 -3.40; Pt 0.00 -1.57 -3.40; Pt -1.36 0.78 -3.40"}, "other site 3": {"energy_over_the_lowest_site_eV": 0.028, "place": "an fcc hollow (above no atom of the second layer)", "nearest_neighbours_A": "3 Ru at 2.31", "height_over_the_clean_slab's_outermost_atom_A": 1.44, "most_displaced_atom_of_the_slab": "Ru, by 0.33 Å", "adatom's_Bader_charge_e": 0.01, "adatom's_Hirshfeld_moment_muB": 0.0, "change_in_the_work_function_eV": -0.31, "atoms_around_the_adatom_A": "Ru 0.00 0.00 0.00; Ru 1.64 -0.94 -1.32; Ru -1.65 -0.94 -1.33; Ru 0.00 1.90 -1.33; Ru 2.86 1.65 -1.42; Ru -2.86 1.65 -1.42; Ru 0.00 -3.32 -1.42; Pt 0.00 -1.57 -3.40; Pt -1.36 0.78 -3.40; Pt 1.36 0.78 -3.40"}}, "in_the_other_searches": {"r²SCAN+rVV10": {"lowest site": {"place": "an hcp hollow (above an atom of the second layer)", "nearest_neighbours_A": "3 Ru at 2.34", "size_of_the_adatom's_moment_muB": 0.5}, "saddle of the easiest hop": {"place": "0.2 Å from a bridge", "nearest_neighbours_A": "1 Ru at 2.28, 1 Ru at 2.29", "size_of_the_adatom's_moment_muB": 1.42}}}, "clean_surface": {"work_function_eV": {"PBEsol": 5.38, "r²SCAN+rVV10": 5.28, "RPBE": 5.05}, "top_layer's_d_band_centre_from_the_Fermi_level_eV": {"PBEsol": {"Ru": -1.43}}, "largest_Hirshfeld_moment_of_an_atom_muB": {"PBEsol": 0.0, "r²SCAN+rVV10": 1.09, "RPBE": 0.0}}, "free_atom": {"moment_muB": {"PBEsol": 4.0, "r²SCAN+rVV10": 4.0, "RPBE": 4.0}}, "notes_on_the_results": {"doubts": ["The separate search in r²SCAN+rVV10 gave a lower barrier for exchange with a surface atom. Its saddle isn't quite PBEsol's, so the difference may be a missed path's, and not the functional's.", "The clean slab is magnetic in r²SCAN+rVV10 (up to 1.09 μB on an atom), but not in PBEsol and RPBE. That magnetism may be an error of the functional, which its values then carry."]}, "run_times": ["r²SCAN+rVV10 relaxation of a bulk metal in the DFT code (1 atoms): 10 s on 8 vCPUs (AMD EPYC).", "r²SCAN+rVV10 relaxation of a clean slab (64 atoms): 2,249 s on 16 vCPUs (AMD EPYC).", "PBEsol relaxation of a bulk metal in the DFT code (1 atoms): 7 s on 8 vCPUs (AMD EPYC).", "PBEsol relaxation of a clean slab, 2 runs (64 atoms): 178 to 237 s each on 16 vCPUs (AMD EPYC).", "search for sites and paths on the learned potential PET-MAD-S v1.6.0 (65 atoms): 367 s on 8 vCPUs (AMD EPYC).", "PBEsol single points that steer the search in the DFT code, 8 runs (65 atoms): 46 to 297 s each on 16 vCPUs (AMD EPYC, AMD EPYC 9755, Intel Xeon).", "search for sites and paths on the learned potential PET-OMAD-S v1.0.0, corrected to the DFT points so far, 12 runs (65 atoms): 151 to 828 s each on 8 vCPUs (AMD EPYC, Intel Xeon).", "PBEsol points that settle a minimum, and its search for lower states, in the DFT code, 4 runs (65 atoms): 367 to 1,133 s each on 16 vCPUs (AMD EPYC, Intel Xeon, Intel Xeon 6975P-C).", "PBEsol points that settle a saddle, and its search for lower states, in the DFT code, 5 runs (65 atoms): 745 to 1,405 s each on 16 vCPUs (AMD EPYC, Intel Xeon, Intel Xeon 6975P-C).", "PBEsol single point of a clean slab, with the search for lower states, in the DFT code (64 atoms): 404 s on 16 vCPUs (Intel Xeon 6975P-C).", "PBEsol states of a free atom in the DFT code (1 atoms): 14 s on 8 vCPUs (AMD EPYC).", "PBEsol single points for the adatom's vibrations in the DFT code, 2 runs (65 atoms): 336 to 532 s each on 16 vCPUs (AMD EPYC, Intel Xeon).", "r²SCAN+rVV10 single point of a clean slab, with the search for lower states, in the DFT code (64 atoms): 749 s on 16 vCPUs (AMD EPYC).", "r²SCAN+rVV10 states of a free atom in the DFT code (1 atoms): 60 s on 8 vCPUs (AMD EPYC).", "r²SCAN+rVV10 points that settle a saddle, and its search for lower states, in the DFT code, 14 runs (65 atoms): 2,589 to 10,792 s each on 16 vCPUs (AMD EPYC, AMD EPYC 9755, Intel Xeon, Intel Xeon 6975P-C).", "r²SCAN+rVV10 points that settle a minimum, and its search for lower states, in the DFT code, 6 runs (65 atoms): 1,637 to 7,661 s each on 16 vCPUs (AMD EPYC, Intel Xeon, Intel Xeon 6975P-C).", "r²SCAN+rVV10 single points that steer the search in the DFT code, 11 runs (65 atoms): 2,214 to 7,467 s each on 16 vCPUs (AMD EPYC, AMD EPYC 9755, Intel Xeon, Intel Xeon 6975P-C).", "search for sites and paths on the learned potential PET-OMAD-S v1.0.0, corrected to the DFT points so far, 18 runs (65 atoms): 153 to 469 s each on 16 vCPUs (AMD EPYC, Intel Xeon).", "r²SCAN+rVV10 points that settle a minimum, and its search for lower states, in the DFT code, 15 runs (65 atoms): 86 to 195 s each on one H100.", "r²SCAN+rVV10 points that settle a saddle, and its search for lower states, in the DFT code, 15 runs (65 atoms): 104 to 389 s each on one H100.", "r²SCAN+rVV10 single points that steer the search in the DFT code, 15 runs (65 atoms): 41 to 167 s each on one H100.", "RPBE relaxation of a bulk metal in the DFT code (1 atoms): 8 s on 8 vCPUs (AMD EPYC).", "RPBE relaxation of a clean slab, 2 runs (64 atoms): 132 to 281 s each on 16 vCPUs (AMD EPYC).", "RPBE single point of a clean slab, with the search for lower states, in the DFT code (64 atoms): 289 s on 16 vCPUs (AMD EPYC).", "RPBE states of a free atom in the DFT code (1 atoms): 16 s on 8 vCPUs (AMD EPYC).", "RPBE points that settle a saddle, and its search for lower states, in the DFT code, 3 runs (65 atoms): 798 to 1,915 s each on 16 vCPUs (Intel Xeon).", "RPBE points that settle a minimum, and its search for lower states, in the DFT code, 3 runs (65 atoms): 568 to 1,756 s each on 16 vCPUs (AMD EPYC, Intel Xeon).", "PBEsol points that settle a saddle, and its search for lower states, in the DFT code, 2 runs (65 atoms): 38 to 48 s each on one H100.", "RPBE points that settle a saddle, and its search for lower states, in the DFT code (65 atoms): 42 s on one H100."]}